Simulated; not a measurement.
{"formula": "CaAgFeF6", "space_group": "P4_2nm", "property": "refractive index and optical absorption", "method": {"name": "r²SCAN+U by independent particles, moved to HSE06's gap, without excitons, local fields, phonons or spin–orbit coupling", "program": "dft", "known_error": "We have no test on magnets, and in our tests on 54 other crystals with direct gaps over 1.2 eV, it missed the refractive index measured below the gap by 3% on average."}, "notes": ["In a magnet one shift for all transitions is crude, and those within an ion's own shell, which colour many such crystals, are missing.", "The onsets share the error of HSE06's gap. In our tests on 44 magnetic insulators of 3d metals, HSE06 missed the measured gap, mostly an edge of absorption, by 0.7 eV on average, and was usually too wide.", "The remaining notes are on the crystal's structure and ground state.", "In our tests on five chlorides and bromides, the gap in r²SCAN with a U was up to 1.5 eV too narrow. We have tested no fluoride, whose gap may be several eV too narrow.", "r²SCAN+U can choose the wrong magnetic order, or give one to a crystal that really has none."], "values": {"refractive_index_at_long_wavelengths": 1.55, "electronic_permittivity": 2.41, "refractive_index_at_589_nm": 1.58, "refractive_index_at_589_nm_by_polarisation": {"across c": 1.58, "along c": 1.59}, "birefringence_at_long_wavelengths": 0.012, "birefringence_at_589_nm": 0.008, "abbe_number": 22, "onset_of_direct_absorption_at_1_per_μm_eV": 3.46, "onset_above_band_gap_eV": 0.0, "onset_of_direct_absorption_at_10_per_μm_eV": 3.5, "direct_absorption_at_589_nm_per_μm": 0, "efficiency_of_an_ideal_solar_cell_0.5_μm_thick_by_direct_absorption_percent": 1.4}, "structure": {"cell": {"a": 5.105, "c": 10.158}, "sites": [["Ag", "2a", 0, 0, 0], ["Ca", "2a", 0, 0, 0.3273], ["Fe", "2a", 0, 0, 0.6643], ["F", "4c", 0.1744, 0.1744, 0.5167], ["F", "4c", 0.1922, 0.1922, 0.799], ["F", "4c", 0.2317, 0.2317, 0.1763]], "relaxed_in": "r²SCAN+U (U = 2.5 eV on Fe)", "starting_structure": "a calculated one from the Alexandria database"}, "ground_state": {"method": "r²SCAN+U", "program": "dft", "energy_above_hull_meV_per_atom": 40, "magnetic_order": "antiferromagnetic"}, "notes_on_the_results": {"notes": ["Every transition is moved up by 1.44 eV, which makes the least direct gap 3.46 eV, as in HSE06. That is also its band gap.", "The transition across r²SCAN+U's least direct gap is weak: its Kane energy 2|p|²/m is 0.01 eV, as a mean over polarisations (0.00 across c and 0.03 along c). Several states lie at each end, and the Kane energy is summed over those at one end. No transition at that point up to 3.0 eV higher has a mean Kane energy of 1 eV. But absorption is strong just above that gap, so the transition across the least direct gap doesn't describe the edge.", "Up to 10 eV, the mean ε₂, smoothed, has 6 peaks, of which the lowest in energy and the most prominent are 0.82 at 3.6 eV, 0.89 at 4.6 eV, 1.2 at 6.8 eV and 2.7 at 9.2 eV."]}, "run_times": {"this_property": ["HSE06 single point with band energies (36 atoms, 16 k-points, bands at 2 k-points, spin-polarised): 87 s on 32 vCPUs (AMD EPYC).", "r²SCAN+U single point with independent-particle optics, 2 runs (36 atoms, 72 k-points, spin-polarised): 55 s (1 k-point for the optics, 92 empty bands) and 19 min (151 empty bands) on 16 vCPUs (AMD EPYC).", "Together these used 6.1 vCPU-hours."]}}